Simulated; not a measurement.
{"formula": "SrTiVO5", "space_group": "C2/c", "property": "band gap", "method": {"name": "HSE06, without phonons or spin–orbit coupling", "program": "dft", "known_error": "In our tests on seven magnetic oxides of Ti or V, HSE06's gap was 0.9 to 2.2 eV wider than the measured one."}, "notes": ["The least direct gap is taken within one spin.", "HSE06 can hold up moments and open a false gap in a compound that is really a metal, as many with one d electron or a mixed valence are.", "Coordinates of k are in the reciprocal axes of the conventional cell.", "The remaining notes are on the crystal's structure and ground state.", "r²SCAN+U can choose the wrong magnetic order, or give one to a crystal that really has none.", "A U can give moments to a compound with one d electron that really has none, as it does the metal SrVO₃, and VO₂, whose ions really pair."], "caution": "The crystal's structure or ground state is in some doubt; see the notes after the results.", "structure": {"cell": {"a": 6.699, "b": 9.246, "c": 7.217, "beta": 111.82}, "sites": [["Sr", "4e", 0, 0.3263, 0.25], ["Ti", "4a", 0, 0, 0], ["V", "4e", 0, 0.6814, 0.25], ["O", "4e", 0, 0.0593, 0.25], ["O", "8f", 0.0923, 0.2007, 0.6007], ["O", "8f", 0.187, 0.4391, 0.919]], "relaxed_in": "r²SCAN+U (U = 1.4 eV on Ti and 1 eV on V)", "starting_structure": "a calculated one from the Alexandria database"}, "values": {"band_gap_eV": 1.74, "gap_type": "indirect", "valence_top_at": "zone-boundary point k = (0, 1, 0)", "conduction_bottom_at": "Γ", "least_direct_gap_eV": 1.88, "least_direct_gap_at": "Γ", "sizes_of_the_largest_moments_within_atomic_spheres_μB": {"V": 0.72}}, "ground_state": {"method": "r²SCAN+U", "program": "dft", "energy_above_hull_meV_per_atom": 53, "band_gap_eV": 0.36, "magnetic_order": "ferromagnetic", "kind_of_order_is_decided_in_this_method": false}, "notes_on_the_results": {"notes": ["Both edges belong to the majority spin.", "The remaining notes are on the crystal's structure and ground state.", "The magnetic order is undecided, since the lowest states are too close to rank with confidence.", "The gap depends on the order: in r²SCAN+U and on the same k-points, another state, with opposed spins and no net moment, has a gap that is 0.39 eV wider."]}, "run_times": {"this_property": ["HSE06 single point with band energies (16 atoms, 45 k-points, bands at 5 k-points, spin-polarised): 35 s on 16 vCPUs (AMD EPYC)."]}}